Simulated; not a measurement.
{"formula": "LiMnPO4", "space_group": "Pnma", "property": "the electronic and static permittivities, Born charges and optical vibrations at Γ", "method": {"name": "the dielectric response, starting from the crystal as relaxed in r²SCAN+U (U = 1.7 eV on Mn)", "program": "our DFT code", "run_in": "r²SCAN+U, with HSE06's ε∞", "as_run": ["Our DFT code calculated the vibrations at Γ and the Born charges in r²SCAN+U, from the forces and the Berry phases with atoms moved, for the relaxed crystal, in its magnetic order. Perturbation theory here doesn't take that functional with spin, so the electronic permittivity is HSE06's, on the same structure. In our tests HSE06's electronic permittivity was 5% below the measured one in MnO, and 7 to 25% below PBEsol+U's in four oxides."], "by_quantity": ["birefringence: HSE06, on the structure from r²SCAN+U, of the electrons alone, at long wavelengths; in size", "electronic permittivity: HSE06, on the structure from r²SCAN+U", "refractive index: HSE06, on the structure from r²SCAN+U, of the electrons alone, at long wavelengths"], "in_general": "Perturbation theory gives the electronic permittivity and, except in most magnets, the Born charges. Where it can't take the ground state's functional, another stands in. Harmonic vibrations give the ions' part. Against measurements, r²SCAN's electronic permittivity was typically 5% off (HSE06's 2%), at worst 31% high or 66% low, and the top frequency 3%. Across 120 crystals, r²SCAN's static permittivity was typically 4% off below 20, and 21% above. Our DFT code gives the electrons' response and force constants. A repeat uses VASP. Our own scripts take slopes where runs give only forces or Berry phases, impose symmetry and sum rules, find the modes, and apply Gonze and Lee's formulas."}, "notes": ["Our DFT code calculated the vibrations at Γ and the Born charges in r²SCAN+U, from the forces and the Berry phases with atoms moved, for the relaxed crystal, in its magnetic order. Perturbation theory here doesn't take that functional with spin, so the electronic permittivity is HSE06's, on the same structure. In our tests HSE06's electronic permittivity was 5% below the measured one in MnO, and 7 to 25% below PBEsol+U's in four oxides."], "values": {"electronic_permittivity": "2.79 (in HSE06, on the structure from r²SCAN+U)", "static_permittivity": 9.3, "refractive_index": "1.671 (in HSE06, on the structure from r²SCAN+U)", "birefringence": "0.014 (in HSE06, on the structure from r²SCAN+U)", "lowest_optical_vibration_at_Γ_in_cm⁻¹": "88 (in r²SCAN+U)", "highest_vibration_at_Γ_without_the_longitudinal_shift_in_cm⁻¹": "1130 (in r²SCAN+U)", "highest_vibration_at_Γ_with_the_longitudinal_shift_in_cm⁻¹": 1167}, "structure": {"cell": {"a": 10.44, "b": 6.105, "c": 4.728}, "sites": [["Li", "4a", 0, 0, 0], ["Mn", "4c", 0.2192, 0.25, 0.47], ["P", "4c", 0.4091, 0.25, 0.9087], ["O", "4c", 0.046, 0.25, 0.7141], ["O", "4c", 0.4054, 0.25, 0.2311], ["O", "8d", 0.1603, 0.549, 0.2762]], "relaxed_in": "r²SCAN+U (U = 1.7 eV on Mn)", "starting_structure": "a measured one from the Crystallography Open Database"}, "notes_on_the_results": {"notes": ["Electronic permittivity ε∞, with the ions held: 2.82 along a, 2.79 along b and 2.77 along c, with a mean of 2.79. Well below the gap and above the vibrations, the mean gives a refractive index of 1.671, and the birefringence is 0.014.", "Born charges in e, as means over directions: Li +1.11 (principal values +0.82, +1.16 and +1.34), Mn +2.42 (principal values +2.13, +2.51 and +2.61), P +3.33, O1 −1.69 (principal values −2.44, −1.38 and −1.26), O2 −1.65 (principal values −2.43, −1.35 and −1.18), O3 −1.75 (principal values −2.43, −1.65 and −1.17).", "Static permittivity, with the ions free and the cell held: 9.14 along a, 10.4 along b and 8.28 along c, with a mean of 9.29. Of the 6.50 that the ions add to the mean, 1.42 comes from the vibration at 127 cm⁻¹ (kinetic energy 75% Li and 19% O), 1.10 from that at 233 cm⁻¹ (35% Mn, 29% O and 27% Li) and 0.72 from that at 222 cm⁻¹ (52% O, 32% Li and 12% Mn). The polar vibrations' mean frequency, weighted by what each adds and taken over inverse squares, is 193 cm⁻¹.", "Optical vibrations at Γ, without the longitudinal shift, run from 88 to 1130 cm⁻¹, and number 81. The lowest one's kinetic energy is 44% O, 26% P and 22% Mn, and the highest one's 56% O and 43% P. With the field that a long polar wave brings, the highest frequency in any direction is 1167 cm⁻¹.", "For comparison, the crystal was relaxed again and calculated wholly in PBEsol, with a U of 3.9 eV on Mn. Its volume there is 0.2% larger. That gives a mean electronic permittivity of 3.04 and a static one of 9.75, with the lowest vibration at 86 cm⁻¹."]}, "run_times": {"this_calculation": ["Our DFT code, r²SCAN+U finite-difference Γ-point phonons with their ground state (28 atoms, 36 k-points, spin-polarised): 22 min on 16 vCPUs (AMD EPYC).", "Our DFT code, r²SCAN+U single point with Berry-phase polarisation, 26 runs (28 atoms, 60 k-points, spin-polarised): 42 s to 2.8 min each on 16 vCPUs, summing to 34 min.", "Our DFT code, HSE06 single point (28 atoms, 8 k-points, spin-polarised): 42 s on 16 vCPUs (AMD EPYC).", "Our DFT code, HSE06 DFPT permittivity and Born charges with their ground state (28 atoms, 8 k-points, spin-polarised): 4.8 min on 16 vCPUs (AMD EPYC).", "Our DFT code, PBEsol+U single point (28 atoms, 36 k-points, spin-polarised): 28 s on 4 vCPUs (AMD EPYC).", "Our DFT code, PBEsol+U single point (28 atoms, 126 k-points, spin-polarised): 12 s on 16 vCPUs (AMD EPYC).", "Our DFT code, PBEsol+U relaxation (28 atoms, 36 k-points, spin-polarised, 6 steps): 27 s on 16 vCPUs (AMD EPYC).", "Our DFT code, PBEsol+U single point with band energies, 3 runs (28 atoms, 126 k-points, spin-polarised): from 14 s (bands at 14 k-points) to 49 s (bands at 73 k-points) on 16 vCPUs, summing to 97 s.", "Our DFT code, PBEsol+U DFPT Γ-point phonons, permittivity and Born charges with their ground state (28 atoms, 36 k-points, spin-polarised): 17 min on 16 vCPUs (AMD EPYC).", "Together these used 22 vCPU-hours."]}}